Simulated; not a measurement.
{"step": "Ta((CH3)3CN)(N(CH3)2)(NH)* → Ta((CH3)3CN)(N(CH3)2)* + NH*", "face": "ε-TaN(10-11)", "about": "Part of a network of reactions for the thermal atomic layer deposition of TaN on itself. The slab was cut from the crystal at rev-vdW-DF2's lattice (a = 5.210, c = 2.913 Å), and is 9.2 Å thick, with its lowest 58% of atoms held and N outermost. In rev-vdW-DF2 it had the lowest surface energy of 12 endings with the film's own formula, of 4 low-index faces that aren't polar, each in its smallest cell. In rev-vdW-DF2's tests of this slab with Cl, CO and an adatom, a finer k-mesh than the energies' moved an energy of adsorption by up to 0.02 eV (0.7%), a wider cell (where the site was the same) by 0.006 eV (0.3%), and more held layers by 0.03 eV (1.1%), where the percentages are of those energies' mean size. Vibrations are taken on a rigid slab, so by the reduced mass the stretch of a bond to one of its N, other than H's, can be a quarter or more too low. The film is taken to be this form of the crystal, though it may grow in another, or be amorphous.", "method": "Plane-wave PAW DFT in our DFT code. rev-vdW-DF2 made the structures and vibrations, from starts that learned potentials proposed, and r²SCAN+rVV10, optB88-vdW and RPBE are single points on those structures. optB88-vdW is close kin to rev-vdW-DF2, so their agreement shows little, and RPBE has no dispersion, so it binds large fragments too weakly. A star marks what is adsorbed. Each fragment is alone in its cell on a clean face, where a film that grows is crowded and rough. Energies are electronic, with no zero-point energy unless they say so. The slab is Ta84N84, with its lowest 98 atoms held, in a cell of 1.96 nm² by 27.5 Å, with a dipole correction. Its k-mesh is 2×2 shifted for structures and 2×2 shifted for energies, which are extrapolated from a Gaussian smearing of 0.2 eV. Each energy had a search for lower electronic states. rev-vdW-DF2's also tested for a magnet, and the other methods have spin only where it found one. Wavenumbers are with the slab held still, so by the reduced mass the stretch of a bond to one of its atoms is too low, by up to about half where that atom is much the lighter. Reactants and products are each at their lowest found, and apart, from runs that aren't among those timed here. Atoms count as bonded within 1.22 times the sum of their covalent radii plus 0.1 Å, and hollows of different stacking aren't told apart.", "search": "The learned potential PET-MAD began 18 scans and 40 guesses with the bonds half made, and refined the lowest, which it also tried at 24 other places. Another learned potential climbed from 32 copies of the lowest tops. DFT tried 1 of the lowest paths, and a lower one may exist. Moves between sites and conformers are taken to be faster than the step. One calculator jumped between all these structures, which is the likely cause of any warning on its trajectory's energy.", "known_errors": ["Against 15 barriers of small molecules on Ru, Rh, Ir and NiAl, derived from measurements (three are those of functionals that match molecular beams, one of them RPBE), the mean absolute error was 0.41 eV (46% of the mean size) in rev-vdW-DF2, 0.50 (55%) in r²SCAN+rVV10, 0.35 (39%) in optB88-vdW and 0.16 (18%) in RPBE. On average rev-vdW-DF2 put the 7 from the gas 0.56 eV (77%) too low, the 5 splittings on the surface 0.29 eV (31%) too low and the 3 recombinations 0.28 eV (22%) too high. In rev-vdW-DF2, 29 differences between them of over 0.2 eV (0.87 on average) were 58% off, and 86% had the right sign. So rev-vdW-DF2 missed our pass mark (0.2 eV and 25%, with differences under 50% off and 85% right in sign). RPBE met it. Trends between faces are barely tested. No measured case had a halogen, a precursor or a large ligand, or was on Mo or a silicide.", "In all 26 whole reactions that were checked against tabulated enthalpies (of metal halides, carbonyls and RuO₄), all four methods put the way from the gaseous precursor to the film too far uphill, by a mean 1.6 to 1.9 eV a molecule (47% to 57% of the mean size). Their spread doesn't show this error, and how it's shared among the steps is unknown.", "A random 162 steps were searched again on PET-MAD alone, about three times as hard and from another seed. In rev-vdW-DF2 its top was over 0.1 eV lower (about 14% of a typical barrier) in 24, and that much higher in 11. Only 10 of the lower ones were converged saddles that lead to the products, and those were at most 0.5 eV lower.", "As a test of the program alone, VASP made r²SCAN+rVV10 single points on the same structures for 1099 steps of smaller fragments without spin. Its barriers differed from our DFT code's by a mean 0.004 eV (0.6% of their mean size), and by at most 0.03."], "outcome": "The top is a saddle that was converged on DFT's forces, with a negative curvature along its mode. DFT relaxations from its two sides gave the structures before and after it. Those could stop at 0.05 eV/Å, so either may be a shelf and no true minimum.", "top_above_the_reactants_eV": {"rev-vdW-DF2": 0.98, "r²SCAN+rVV10": 1.1, "optB88-vdW": 1.03, "RPBE": 1.24, "range": "0.26 eV, 24% of their mean size (0.12 eV without RPBE)"}, "reaction_energy_eV": {"rev-vdW-DF2": 0.12, "r²SCAN+rVV10": 0.16, "optB88-vdW": 0.09, "RPBE": 0.47, "range": "0.38 eV, 181% of their mean size (0.07 eV without RPBE)", "signs": "agree"}, "rates": {"about": "By transition-state theory, at kT/h over the highest in free energy of the top and the two sides, with no tunnelling, diffusion or count of equivalent paths. Where two fragments meet, a constant is per site, and is to be multiplied by both coverages. The adsorbate's atoms vibrate harmonically on a rigid slab, with imaginary modes and those under 50 cm⁻¹ raised to that, which understates the entropy of what is loosely bound.", "°C": [200, 300, 400], "forward": {"rev-vdW-DF2_zero_point_change_to_the_top_eV": -0.02, "rev-vdW-DF2_prefactor_over_the_top_at_300_°C_per_s": "2.9e+12", "log10_rate_constant_per_s": {"rev-vdW-DF2": [2.2, 4.0, 5.3], "r²SCAN+rVV10": [0.9, 2.9, 4.4], "optB88-vdW": [1.6, 3.5, 4.9], "RPBE": [-0.6, 1.7, 3.3], "range": [2.8, 2.3, 2.0], "range_without_RPBE": [1.3, 1.1, 0.9]}}, "backward": {"rev-vdW-DF2_zero_point_change_to_the_top_eV": -0.02, "rev-vdW-DF2_prefactor_over_the_top_at_300_°C_per_s": "1.2e+13", "log10_rate_constant_per_s": {"rev-vdW-DF2": [4.2, 5.8, 6.9], "r²SCAN+rVV10": [3.2, 5.0, 6.2], "optB88-vdW": [3.2, 4.9, 6.2], "RPBE": [5.1, 6.5, 7.5], "range": [1.9, 1.6, 1.3], "range_without_RPBE": [1.0, 0.9, 0.7]}}}, "in_rev-vdW-DF2": {"apart": {"Ta((CH3)3CN)(N(CH3)2)(NH)*": "Ta to 1 N and 4 Ta; N to 1 Ta; N to 2 Ta", "Ta((CH3)3CN)(N(CH3)2)*": "Ta to 1 N and 4 Ta; N to 1 Ta (×2)", "NH*": "N to 3 Ta"}, "along_the_path": {"before": {"eV_against_the_top_on_the_structures_mesh": -0.38, "parting_Ta1–N25_Å": 2.17, "bonded": "Ta to 2 N and 4 Ta; N to 1 Ta; N to 2 Ta"}, "top": {"eV_against_the_top_on_the_structures_mesh": 0.0, "parting_Ta1–N25_Å": 2.54, "bonded": "Ta to 2 N and 4 Ta; N to 1 Ta; N to 2 Ta"}, "after": {"eV_against_the_top_on_the_structures_mesh": -0.23, "parting_Ta1–N25_Å": 3.67, "bonded": "Ta to 2 N and 4 Ta; N to 1 Ta; N to 2 Ta"}}, "at_the_top": {"bonds_to_the_slab_Å": {"Ta1–N(s)": [2.02, 2.1], "Ta1–Ta(s)": [2.84, 3.1, 3.27, 3.44], "N15–Ta(s)": [2.07], "N25–Ta(s)": [2.05, 2.12]}, "own_bonds_Å": {"C2–C6": 1.53, "C6–C7": 1.54, "C6–C11": 1.53, "Ta1–N15": 1.99, "C6–N15": 1.5, "Ta1–N20": 2.01, "C16–N20": 1.45, "N20–C21": 1.46, "Ta1–N25": 2.54}, "bader_charge_e": -0.43, "bader_charges_e": {"Ta1": 2.12, "C2": 0.02, "C6": 0.33, "C7": 0.02, "C11": -0.0, "N15": -1.33, "C16": 0.34, "N20": -1.17, "C21": 0.32, "N25": -1.46}, "work_function_eV": {"clean": 4.27, "with_it": 3.62}, "d_band_centre_of_the_bonded_atoms_when_clean_eV": 0.92, "largest_move_of_a_slab_atom_Å": 0.19, "wavenumbers_cm-1": "60i 44 56 60 83 89 106 128 148 155 181 193 200 225 236 254 264 267 289 309 311 329 370 388 477 485 507 518 582 597 772 799 888 898 903 927 928 1007 1012 1042 1061 1114 1134 1144 1196 1209 1238 1333 1338 1366 1393 1413 1415 1418 1419 1426 1432 1439 1439 1445 1459 1462 2862 2865 2903 2910 2918 2934 2948 2956 2984 2998 3005 3006 3011 3022 3060 3317", "structure_Å": "Ta1 0.00 0.00 1.12; C2 2.95 -0.48 3.03; H3 2.03 -1.03 3.27; H4 3.49 -1.02 2.24; H5 3.59 -0.46 3.93; C6 2.64 0.95 2.57; C7 1.86 1.72 3.65; H8 0.96 1.18 3.96; H9 2.51 1.87 4.53; H10 1.57 2.71 3.27; C11 3.95 1.70 2.32; H12 4.57 1.20 1.57; H13 4.53 1.73 3.26; H14 3.76 2.74 2.00; N15 1.79 0.86 1.33; C16 -1.67 1.00 3.59; H17 -1.72 1.91 2.97; H18 -2.71 0.63 3.72; H19 -1.29 1.27 4.59; N20 -0.83 0.00 2.96; C21 -0.75 -1.24 3.72; H22 -0.17 -2.01 3.17; H23 -0.26 -1.09 4.70; H24 -1.76 -1.67 3.90; N25 -2.36 -0.73 0.51; H26 -2.28 -0.62 1.53; Ta(s) -1.20 -0.99 -1.25; Ta(s) -1.62 2.32 -0.85; Ta(s) 2.11 -1.50 -0.87; N(s) -0.14 0.88 -0.78; Ta(s) 1.84 1.94 -0.44; N(s) 0.31 -1.76 0.18; Ta(s) -3.92 0.09 -0.52"}}, "notes": ["Whatever has over nine atoms other than H is in a wider cell than the rest. Each energy is taken against its own cell's clean slab."], "run_times": ["a search for a fragment's poses with the learned potential PET-MAD (194 atoms): 1,507 s on 16 vCPUs (AMD EPYC).", "a search for a step's saddles with the learned potential PET-MAD (194 atoms): 1,500 s on 16 vCPUs (AMD EPYC).", "rev-vdW-DF2 search for a saddle and its ends in our DFT code, with the learned potential PET-MAD choosing the steps (194 atoms): 3,776 s on 16 vCPUs (AMD EPYC).", "rev-vdW-DF2 relaxation of a slab in our DFT code (168 atoms): 202 s on 16 vCPUs (Intel Xeon).", "a run of our DFT code that needed more memory, 2 runs (168 to 194 atoms): 312 to 357 s each on 16 vCPUs (AMD EPYC).", "rev-vdW-DF2 single point on a slab in our DFT code, with a search for lower electronic states, 2 runs (168 to 194 atoms): 890 to 2,030 s each on 32 vCPUs (AMD EPYC, Intel Xeon).", "r²SCAN+rVV10 single point on a slab in our DFT code, with a search for lower electronic states, 2 runs (168 to 194 atoms): 1,000 to 1,187 s each on 16 vCPUs (Intel Xeon).", "optB88-vdW single point on a slab in our DFT code, with a search for lower electronic states, 2 runs (168 to 194 atoms): 217 to 496 s each on 16 vCPUs (AMD EPYC, Intel Xeon).", "RPBE single point on a slab in our DFT code, with a search for lower electronic states, 2 runs (168 to 194 atoms): 235 to 431 s each on 16 vCPUs (AMD EPYC, Intel Xeon).", "rev-vdW-DF2 single point on a slab in our DFT code, with a search for lower electronic states (168 atoms): 192 s on 16 vCPUs (AMD EPYC).", "searches for saddles and their ends with a learned potential, and not DFT (194 atoms): 38 s on one shared H100.", "rev-vdW-DF2 force constants of an adsorbate by finite differences in our DFT code, 5 runs (194 atoms): 3,421 to 6,484 s each on 16 vCPUs (AMD EPYC, Intel Xeon)."]}